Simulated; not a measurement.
{"formula": "PbO2", "space_group": "I4_1/amd", "property": "effective masses", "method": {"name": "r²SCAN without spin–orbit coupling or phonons, as the bare bands' conductivity masses, averaged over each edge's carriers at 300 K", "program": "The DFT code and BoltzTraP2 26.3.1"}, "notes": ["A carrier's mass is the harmonic mean over directions.", "The distance to the next band is the least at one k-point, among the states within 0.1 eV of the edge.", "Spin–orbit coupling on its heavy atoms can change the masses markedly.", "Coordinates of k are in the reciprocal axes of the conventional cell."], "caution": "Some of these results are doubtful; see the notes after them.", "values": {"electron_mass_mₑ": 0.21, "electron_masses_by_direction_mₑ": {"in the ab plane": 0.26, "along c": 0.16}, "electron_density_of_states_mass_mₑ": 0.21, "effective_density_of_conduction_states_at_300_K_per_cm3": 2.5e+18, "conduction_bottom_at": "Γ", "distance_to_the_next_conduction_band_eV": 3.59, "hole_mass_mₑ": 2.8, "hole_masses_by_direction_mₑ": {"in the ab plane": 2.2, "along c": 6.1}, "hole_density_of_states_mass_mₑ": 14, "effective_density_of_valence_states_at_300_K_per_cm3": 1.4e+21, "valence_top_at": "near k = (0.37, 0.03, 1)", "distance_to_the_next_valence_band_eV": 0.0}, "structure": {"origin_choice": 2, "cell": {"a": 4.229, "c": 10.743}, "sites": [["Pb", "4a", 0, 0.75, 0.125], ["O", "8e", 0, 0.25, 0.0771]], "relaxed_in": "r²SCAN", "starting_structure": "a calculated one from the Open Quantum Materials Database"}, "ground_state": {"method": "r²SCAN", "program": "dft", "energy_above_hull_meV_per_atom": 76, "magnetic_order": "none"}, "notes_on_the_results": {"notes": ["The gap of these bands, 0.17 eV, is well under HSE06's with spin–orbit coupling, 0.68, so a light band's mass is probably too light.", "The remaining notes are on the crystal's structure and ground state.", "The crystal lies 76 meV per atom above another structure of this formula, a measured one (COD 9014175) in space group P4_2/mnm.", "In r²SCAN, a gap as narrow as this crystal's is often half the real one, or less."], "on_the_method": {"known_error": "These bands' gap is far from HSE06's, which our tests don't cover, and a light band's mass can then be off by a factor of two or more."}}, "run_times": {"this_property": ["r²SCAN single point with band energies, 7 runs (6 atoms, 243 k-points): from 6 s (bands at 1 k-point) to 17 s (bands at 320 k-points) on 4 vCPUs (AMD EPYC), summing to 81 s.", "BoltzTraP2, band interpolation and Boltzmann transport (6 atoms, 5 bands, 687 irreducible k-points): 32 s on 4 vCPUs (Intel Xeon).", "Together these used 7.5 vCPU-minutes."]}}